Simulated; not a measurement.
{"formula": "KBaCuBr4", "space_group": "P2_1/m", "property": "spin–orbit splittings at the band edges", "method": {"name": "r²SCAN with spin–orbit coupling", "program": "dft", "known_error": "In our tests on 11 semiconductors with no atom heavier than tellurium, r²SCAN's split-off energies were typically 5% under the measured ones (in Carrier and Wei, arXiv:cond-mat/0403409), while its gaps are usually too narrow, and its spin splittings have had only one test against measurement (Sakano et al., arXiv:1205.3005)."}, "notes": ["The bands, and so the gap, were made self-consistent with spin–orbit coupling, with no atom moved.", "The crystal has an inversion, which with time reversal keeps every level twofold, so no band's spins are split.", "Coordinates of k are in the reciprocal axes of the conventional cell.", "The remaining notes are on the crystal's structure and ground state.", "r²SCAN binds monovalent Cu in halides too weakly against divalent Cu and the metal, by 0.3 to 0.5 eV for each Cu atom in our tests against measurement. So it makes the real CuCl, CuBr and CuI unstable, and halides with less Cu too stable.", "r²SCAN+rVV10 puts Cu's and Ag's filled d levels too high, so such a compound's gap is typically 1 to 2 eV too narrow, and can close."], "values": {"r²SCAN_gap_without_the_coupling_eV": 2.89, "r²SCAN_gap_with_the_coupling_eV": 2.88, "valence_top_at": "near k = (0.46, 0, 0.08)", "conduction_bottom_at": "Γ", "valence_spin_splitting_meV": 0, "valence_spin_splitting_coefficient_α_eV_Å": 0, "conduction_spin_splitting_meV": 0, "conduction_spin_splitting_coefficient_α_eV_Å": 0}, "structure": {"cell": {"a": 7.044, "b": 7.207, "c": 9.017, "beta": 108.44}, "sites": [["K", "2e", 0.2461, 0.25, 0.4373], ["Ba", "2e", 0.2664, 0.25, 0.9428], ["Cu", "2e", 0.7298, 0.25, 0.8064], ["Br", "2e", 0.9021, 0.25, 0.0869], ["Br", "2e", 0.9099, 0.25, 0.6209], ["Br", "4f", 0.488, 0.507, 0.7499]], "relaxed_in": "r²SCAN+rVV10", "starting_structure": "a calculated one from the Alexandria database"}, "ground_state": {"method": "r²SCAN+rVV10", "program": "dft", "energy_above_hull_meV_per_atom": 29, "magnetic_order": "none"}, "notes_on_the_results": {"notes": ["Without the coupling, neither edge is a threefold level that lies clear of the other bands, so no split-off energy is given."]}, "run_times": {"this_property": ["r²SCAN single point (14 atoms, 24 k-points): 22 s on 4 vCPUs (Intel Xeon).", "r²SCAN single point (14 atoms, 100 k-points): 6 s on 16 vCPUs (AMD EPYC).", "r²SCAN single point with band energies (14 atoms, 24 k-points, bands at 74 k-points): 16 s on 16 vCPUs (Intel Xeon).", "r²SCAN single point with band energies (14 atoms, 24 k-points, bands at 20 k-points): 26 s on 4 vCPUs (Intel Xeon).", "r²SCAN+SOC single point with band energies (14 atoms, 24 k-points, with a search for the band edges over many further k-points): 14 s on 16 vCPUs (AMD EPYC).", "Together these used 13 vCPU-minutes."]}}